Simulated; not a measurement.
{"formula": "Cu2ZrTe3", "space_group": "C2/m", "property": "optical response and colour of a metal", "method": {"name": "r²SCAN+rVV10", "program": "dft", "known_error": "In our tests on 21 metals, its reflectance near 633 nm missed the measured one by 4 percentage points in the median, but by 19 to 28 in copper, TiN and AuAl₂, and in an earlier test by 38 in VN."}, "notes": ["The spectrum is that of independent particles, without local fields or spin–orbit coupling. The free electrons' damping isn't calculated, but taken as 0.1 eV. The transitions between bands are smeared by 0.1 eV, and their lifetimes, which would smooth peaks and dips, are left out.", "A reflectance is a flat surface's at normal incidence, and the colour is that of its mirror reflection in daylight. They and ε are means over polarisations. The film is free-standing and has that mean ε, and the sunlight is AM1.5G. The sphere is far smaller than the wavelength, and a value for a range is a mean over photon energy.", "r²SCAN+rVV10 puts the filled d bands of Cu too high, so any transitions from them begin too low, in a true metal by some tenths of an eV.", "The remaining notes are on the crystal's structure and ground state.", "r²SCAN+rVV10 puts Cu's and Ag's filled d levels too high, so such a compound's gap is typically 0.6 to 1.1 eV too narrow, and can close."], "caution": "Some of these results are doubtful; see the notes after them.", "structure": {"cell": {"a": 20.375, "b": 4.062, "c": 7.289, "beta": 98.83}, "sites": [["Cu", "4i", 0.0487, 0, 0.1482], ["Cu", "4i", 0.2857, 0, 0.576], ["Zr", "4i", 0.3539, 0, 0.9493], ["Te", "4i", 0.079, 0, 0.8171], ["Te", "4i", 0.2499, 0, 0.2204], ["Te", "4i", 0.4154, 0, 0.6372]], "relaxed_in": "r²SCAN+rVV10", "starting_structure": "a calculated one from the Materials Project"}, "values": {"unscreened_plasma_energy_of_free_electrons_eV": null, "polarisation_of_plasmon_and_onset": "none, as they are those of the mean ε", "lowest_plasmon_eV": null, "interband_onset_eV": null, "reflectance_percent": {"450 nm": 39, "550 nm": 40, "633 nm": 40, "650 nm": 40}, "permittivity_at_633_nm": {"ε1": 13, "ε2": 11}, "interband_ε2": {"0.5 eV": 4.6, "0.75 eV": 5.1, "1 eV": 5.2, "1.25 eV": 6.3, "1.5 eV": 9.1, "2 eV": 12, "3 eV": 9.5, "5 eV": 9.3}, "colour_CIELAB": {"L*": 70, "a*": 0, "b*": 2, "C*": 2}, "sunlight_absorbed_by_an_opaque_piece_percent": 61, "daylight_through_a_10_nm_film_percent": 33, "width_of_hyperbolic_range_eV": 0.0, "absorption_of_a_small_sphere_in_water_um2_per_um3": {"400 to 700 nm": 11, "700 to 1350 nm": 2.7}, "mean_interband_ε2_from_800_to_2500_nm": 5.9}, "ground_state": {"method": "r²SCAN+rVV10", "program": "dft", "energy_above_hull_meV_per_atom": 0, "magnetic_order": "none"}, "notes_on_the_results": {"notes": ["In this method it is a semimetal, whose few free carriers depend on how the Fermi level is smeared. Their plasma energy comes out about 0.3 eV (0.4 along b, 0.2 at 32° from c and 0.2 at 41° from a), which is too rough to count as a value, and the plasmon gets none either.", "Up to 8 eV, the mean ε₂ of the transitions between bands has local peaks of 13 at 2.2 eV and 9.6 at 4.8 eV. It is already over 1 at 0.3 eV, the lowest energy that is looked at, so no onset is given.", "At 633 nm, depending on the polarisation, the reflectance runs from 39 to 42%, a contrast of 3 points.", "The absorption of a small sphere of it in water has no strong, clear peak between 0.5 and 5 eV, but rises to 40 μm² per μm³ by 5 eV. The sphere's plasmon needs ε₁ near −3.5 and a small ε₂.", "From 5.58 eV to 7.04 eV, ε₁ is negative for one polarisation and positive for another. But to count as hyperbolic it has to be larger in size than ε₂ in both, and no such range is 0.05 eV wide. Within that stretch it comes nearest at 5.80 eV, where ε is −1.0 + 8.6i at 10° from c and 1.4 + 8.6i nearly perpendicular to the bc plane."]}, "run_times": {"this_property": ["r²SCAN+rVV10 single point with independent-particle optics (12 atoms, 225 k-points, 93 empty bands): 34 min on 16 vCPUs (AMD EPYC)."]}}